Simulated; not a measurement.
{"formula": "Y4Rh3Ge", "space_group": "Pmm2", "property": "optical response and colour of a metal", "method": {"name": "r²SCAN", "program": "dft", "known_error": "In our tests on 21 metals, its reflectance near 633 nm missed the measured one by 4 percentage points in the median, but by 19 to 28 in copper, TiN and AuAl₂, and in an earlier test by 38 in VN."}, "notes": ["The spectrum is that of independent particles, without local fields or spin–orbit coupling. The free electrons' damping isn't calculated, but taken as 0.1 eV. The transitions between bands are smeared by 0.1 eV, and their lifetimes, which would smooth peaks and dips, are left out.", "A reflectance is a flat surface's at normal incidence, and the colour is that of its mirror reflection in daylight. They and ε are means over polarisations. The film is free-standing and has that mean ε, and the sunlight is AM1.5G. The sphere is far smaller than the wavelength, and a value for a range is a mean over photon energy.", "The lowest plasmon is taken as the first energy at which ε₁ rises through zero with an ε₂ under 2, or under 5 if that zero is sharp. The strongest peak of energy loss can lie far higher. Over 8 eV ε₁ often grazes zero, so the plasmon can be many eV wide, and another zero could have counted. Its energy hasn't been tested against measurement."], "values": {"unscreened_plasma_energy_of_free_electrons_eV": 2.28, "least_unscreened_plasma_energy_over_polarisations_eV": 1.46, "polarisation_of_plasmon_and_onset": "along a", "lowest_plasmon_eV": 13.4, "interband_onset_eV": null, "reflectance_percent": {"450 nm": 54, "550 nm": 56, "633 nm": 58, "650 nm": 58}, "permittivity_at_633_nm": {"ε1": -2.9, "ε2": 23}, "interband_ε2": {"0.5 eV": 73, "0.75 eV": 49, "1 eV": 35, "1.25 eV": 34, "1.5 eV": 31, "2 eV": 22, "3 eV": 12, "5 eV": 6.2}, "plasmonic_quality_−ε1/ε2_at_633_nm": 0.12, "colour_CIELAB": {"L*": 80, "a*": 1, "b*": 2, "C*": 2}, "sunlight_absorbed_by_an_opaque_piece_percent": 41, "daylight_through_a_10_nm_film_percent": 23, "width_of_hyperbolic_range_eV": 0.0, "absorption_of_a_small_sphere_in_water_um2_per_um3": {"400 to 700 nm": 16, "700 to 1350 nm": 4.4}, "mean_interband_ε2_from_800_to_2500_nm": 42}, "structure": {"cell": {"a": 3.906, "b": 4.166, "c": 10.644}, "sites": [["Y", "1a", 0, 0, 0], ["Y", "1b", 0, 0.5, 0.2899], ["Y", "1c", 0.5, 0, 0.5033], ["Y", "1d", 0.5, 0.5, 0.7789], ["Rh", "1a", 0, 0, 0.73], ["Rh", "1b", 0, 0.5, 0.5602], ["Rh", "1c", 0.5, 0, 0.2177], ["Ge", "1d", 0.5, 0.5, 0.07]], "relaxed_in": "r²SCAN", "starting_structure": "a calculated one from the Alexandria database"}, "ground_state": {"method": "r²SCAN", "program": "dft", "energy_above_hull_meV_per_atom": 60, "magnetic_order": "none"}, "notes_on_the_results": {"notes": ["The free electrons' plasma energy is 2.28 eV (2.9 along a, 2.3 along b and 1.5 along c). The plasmon is given for light polarised along a, where the crystal conducts best. That polarisation's ε₁ first rises through zero at 0.88 eV, but with an ε₂ of 36 that is too damped to count as a plasmon. The lowest zero that is sharp, or has little loss, is the plasmon at 13.40 eV.", "For light polarised along a, the ε₂ of the transitions between bands is already over 1 at 0.3 eV, the lowest energy that is looked at, so no onset is given. A clear window, in which it stays under 1 just above the plasmon, is looked for only where the plasmon lies under 5 eV.", "At 633 nm, by axis, ε is −6.4 + 23i along a, −4.9 + 25i along b and 2.7 + 21i along c. Depending on the polarisation, it reflects 61% along a, 61% along b and 52% along c, a contrast of 9 points.", "The absorption of a small sphere of it in water has no strong, clear peak between 0.5 and 5 eV, but rises to 71 μm² per μm³ by 5 eV. The sphere's plasmon needs ε₁ near −3.5 and a small ε₂.", "From 0.3 eV, the lowest energy that is looked at, to 1.14 eV, ε₁ is negative for one polarisation and positive for another, and that is the widest of several such stretches. But to count as hyperbolic it has to be larger in size than ε₂ in both, and no such range is 0.05 eV wide. Within that stretch it comes nearest at 0.84 eV, where ε is −1.8 + 38i along a, −16 + 48i along b and 22 + 40i along c."]}, "run_times": {"this_property": ["r²SCAN single point with independent-particle optics (8 atoms, 336 k-points, 168-point k-mesh for the optics, 141 bands, k·p interpolation between the k-points): 99 s on 4 vCPUs (AMD EPYC)."]}}